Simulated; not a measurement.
{"formula": "K2Hg3Te2", "space_group": "C2/m", "property": "spin–orbit splittings at the band edges", "method": {"name": "r²SCAN with spin–orbit coupling", "program": "dft", "known_error": "In our tests on 11 semiconductors with no atom heavier than tellurium, r²SCAN's split-off energies were typically 5% under the measured ones (in Carrier and Wei, arXiv:cond-mat/0403409), while its gaps are usually too narrow, and its spin splittings have had only one test against measurement (Sakano et al., arXiv:1205.3005)."}, "notes": ["The bands, and so the gap, were made self-consistent with spin–orbit coupling, with no atom moved.", "The crystal has an inversion, which with time reversal keeps every level twofold, so no band's spins are split.", "Coordinates of k are in the reciprocal axes of the conventional cell.", "The remaining notes are on the crystal's structure and ground state.", "The ground state's two gaps alone don't show whether spin–orbit coupling has inverted the bands.", "With spin–orbit coupling a gap in r²SCAN+rVV10 is usually too narrow, unless the bands are inverted, so it needn't be nearer the real one than the gap without."], "caution": "Some of these results are doubtful; see the notes after them.", "structure": {"cell": {"a": 11.849, "b": 5.094, "c": 7.322, "beta": 97.36}, "sites": [["K", "4i", 0.378, 0, 0.2283], ["Hg", "2a", 0, 0, 0], ["Hg", "4i", 0.1048, 0, 0.4406], ["Te", "4i", 0.3195, 0, 0.7304]], "relaxed_in": "r²SCAN+rVV10", "starting_structure": "a calculated one from the Alexandria database"}, "values": {"r²SCAN_gap_without_the_coupling_eV": 0.36, "r²SCAN_gap_with_the_coupling_eV": 0.2, "valence_top_at": "zone-boundary point k = (1, 0, 0)", "conduction_bottom_at": "zone-boundary point k = (1, 0, 0)", "valence_spin_splitting_meV": 0, "valence_spin_splitting_coefficient_α_eV_Å": 0, "conduction_spin_splitting_meV": 0, "conduction_spin_splitting_coefficient_α_eV_Å": 0}, "ground_state": {"method": "r²SCAN+rVV10", "program": "dft", "energy_above_hull_meV_per_atom": 45, "magnetic_order": "none"}, "notes_on_the_results": {"notes": ["In so narrow a gap the coupling may have inverted the bands, which this calculation doesn't check.", "Without the coupling, neither edge is a threefold level that lies clear of the other bands, so no split-off energy is given.", "The remaining notes are on the crystal's structure and ground state.", "In r²SCAN+rVV10, a gap as narrow as this crystal's is often half the real one, or less."]}, "run_times": {"this_property": ["r²SCAN single point, 2 runs (7 atoms): 7 s (50 k-points) and 18 s (200 k-points) on 4 vCPUs (Intel Xeon).", "r²SCAN single point with band energies (7 atoms, 120 k-points, bands at 164 k-points): 10 s on 16 vCPUs (Intel Xeon).", "r²SCAN single point with band energies, 2 runs (7 atoms, 120 k-points): 14 s (bands at 15 k-points) and 15 s (bands at 11 k-points) on 4 vCPUs (Intel Xeon).", "r²SCAN+SOC single point with band energies (7 atoms, 72 k-points, with a search for the band edges over many further k-points): 12 s on 16 vCPUs (Intel Xeon).", "Together these used 9.5 vCPU-minutes."]}}